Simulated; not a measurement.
{"formula": "Ba2VAsO7", "space_group": "P-1", "property": "random alloy", "of": {"alloy": "Ba2(V1-xAsx)2O7", "x": 0.5}, "method": {"name": "r²SCAN on a special quasirandom cell of 88 atoms, at 0 K and without the entropy of mixing; the gap is HSE06's without spin–orbit coupling, self-consistent on one k-point, plus what a dense mesh adds in the end members, and with degenerate band edges averaged", "program": "The DFT code, and icet 4.0 for the arrangement"}, "notes": ["The distances are means over each shared site's 4 nearest atoms.", "V is spread evenly over 4 kinds of site, though real atoms may prefer one.", "Coordinates of k are in the reciprocal axes of the conventional cell."], "caution": "Some of these results are doubtful; see the notes after them.", "structure": {"cell": {"a": 7.385, "b": 7.38, "c": 13.499, "alpha": 81.75, "beta": 87.29, "gamma": 89.59}, "sites": [["Ba", "2i", 0.0858, 0.3327, 0.157], ["Ba", "2i", 0.2324, 0.7376, 0.3461], ["Ba", "2i", 0.3305, 0.2843, 0.8594], ["Ba", "2i", 0.3559, 0.8729, 0.64], [{"V": 0.5, "As": 0.5}, "2i", 0.1578, 0.808, 0.0851], [{"V": 0.5, "As": 0.5}, "2i", 0.1767, 0.1987, 0.4119], [{"V": 0.5, "As": 0.5}, "2i", 0.2309, 0.4006, 0.604], [{"V": 0.5, "As": 0.5}, "2i", 0.4299, 0.8009, 0.8932], ["O", "2i", 0.003, 0.3207, 0.9557], ["O", "2i", 0.0072, 0.1253, 0.3504], ["O", "2i", 0.0646, 0.9602, 0.1514], ["O", "2i", 0.0955, 0.2849, 0.5241], ["O", "2i", 0.0886, 0.4322, 0.701], ["O", "2i", 0.2938, 0.6643, 0.1563], ["O", "2i", 0.2976, 0.3575, 0.3368], ["O", "2i", 0.2954, 0.9169, 0.9795], ["O", "2i", 0.2956, 0.6645, 0.8378], ["O", "2i", 0.3149, 0.0201, 0.4473], ["O", "2i", 0.3061, 0.596, 0.5388], ["O", "2i", 0.3958, 0.2589, 0.6499], ["O", "2i", 0.3996, 0.3106, 0.0489], ["O", "2i", 0.497, 0.028, 0.1945]], "relaxed_in": "r²SCAN", "starting_structure": "one between the relaxed Ba2V2O7 and Ba2As2O7, both begun in the structure of Ba2V2O7, which is a calculated one from the Materials Project"}, "values": {"band_gap_eV": 5.25, "band_gap_with_spin_orbit_eV": 5.25, "gap_type": null, "bowing_at_this_x_eV": null, "end_members_gaps_in_this_structure_eV": {"Ba2V2O7": 5.15, "Ba2As2O7": 5.59}, "mixing_energy_meV_per_atom": -1.1, "interaction_parameter_eV_per_shared_site": -0.025, "formation_energy_eV_per_atom": -2.666, "density_g_per_cm3": 4.68, "volume_Å3_per_atom": 16.53, "volume_above_vegards_law_percent": 0.1, "mean_nearest_neighbour_distances_Å": {"V–O": 1.72, "As–O": 1.7}}, "ground_state": {"method": "r²SCAN", "program": "dft", "energy_above_hull_meV_per_atom": 0}, "notes_on_the_results": {"notes": ["The conduction bottom has only 50% of its weight at zone-boundary point k = (0, 0.5, 0.5), unlike an end member's, so the gap counts as neither direct nor indirect. It may be narrower in a larger cell.", "The bowing has no value, since a band edge is unlike the end members'. Taken as they stand, the gaps would give 2.65 eV.", "That figure is of the gap at zone-boundary point k = (0, 0.5, 0.5), which is 5.20 eV in Ba2V2O7 and 6.62 in Ba2As2O7.", "The structure is the supercell's average, in Ba2V2O7's symmetry, and the atoms lie up to 0.12 Å from its sites. A learned potential took the relaxation's first steps, and DFT finished it.", "The formation energy is relative to bcc Ba, black As (not its usual form), bcc V and O₂ molecules."], "on_the_method": {"known_error": "In our tests on 35 oxides of early transition metals to which it gave over 4 eV, HSE06's gap was always wider than the measured one, mostly an edge of absorption, by 1.0 eV on average."}}, "run_times": {"this_property": ["The learned potential PET-OMat, first guess at the structure, which DFT may not use (44 atoms): 13 s on 4 vCPUs (AMD EPYC).", "r²SCAN single point, 2 runs (44 atoms): 14 s (18 k-points, spin-polarised) and 22 s (60 k-points) on 16 vCPUs (AMD EPYC).", "r²SCAN relaxation (44 atoms, 18 k-points, 8 steps): 21 s on 16 vCPUs (AMD EPYC).", "r²SCAN single point with band energies, 3 runs (44 atoms, 18 k-points): from 16 s (bands at 15 k-points) to 51 s (bands at 96 k-points) on 16 vCPUs (AMD EPYC), summing to 1.8 min.", "The learned potential PET-MAD, first guess at the structure, which DFT may not use (44 atoms): 14 s on 4 vCPUs (Intel Xeon).", "r²SCAN single point, 5 runs (44 atoms): from 7 s (16 k-points) to 44 s (60 k-points) on 16 vCPUs (Intel Xeon), summing to 1.8 min.", "r²SCAN relaxation, 4 runs: from 16 s (44 atoms, 12 k-points, 2 steps) to 42 s (88 atoms, 2×2×2 k-mesh, 7 steps) on 16 vCPUs, summing to 1.7 min.", "r²SCAN single point with band energies, 3 runs: from 35 s (88 atoms, 1 k-point, bands at 5 k-points) to 51 s (44 atoms, 18 k-points, bands at 95 k-points) on 16 vCPUs (Intel Xeon), summing to 2.0 min.", "r²SCAN single point with band energies, 2 runs (44 atoms, 2 k-points, bands at 5 k-points): 11 to 29 s each on 4 vCPUs (Intel Xeon).", "The learned potential PET-MAD, relaxations of the shaken end members, with the choice of their supercell (88 atoms): 38 s on 4 vCPUs (Intel Xeon).", "HSE06 single point with band energies, 2 runs (44 atoms, 8 k-points, bands at 5 k-points): 60 to 65 s each on 32 vCPUs (Intel Xeon).", "HSE06 single point with band energies, 2 runs (44 atoms, 2 k-points, bands at 5 k-points): 2.9 to 3.2 min each on 16 vCPUs (Intel Xeon).", "icet and the learned potential PET-MAD, search for a special quasirandom structure, and its relaxation to start DFT from (88 atoms): 38 s on 4 vCPUs (Intel Xeon).", "r²SCAN+SOC single point with band energies, 2 runs (44 atoms, 2 k-points, bands at 5 k-points): 25 to 35 s each on 16 vCPUs (Intel Xeon).", "HSE06 single point with unfolded bands (88 atoms, 1 k-point, bands at 5 k-points): 36 min on 16 vCPUs (Intel Xeon).", "Together these used 15 vCPU-hours.", "Its runs, timed or not, include those on its pure end members."]}}